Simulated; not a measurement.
{"formula": "BaMg2Al2N4", "space_group": "Cm", "property": "Seebeck coefficient against doping and temperature", "of": {"carriers": "holes"}, "method": {"name": "Boltzmann equation at a constant relaxation time, on r²SCAN's bands with spin–orbit coupling", "program": "The DFT code and BoltzTraP2 26.3.1", "known_error": "In our only tests with gaps over 1 eV in r²SCAN, on three oxides and TiCoSb, whose gaps reach 2.2 eV, it fell short of all 14 measured coefficients, typically by a third."}, "notes": ["BoltzTraP2 interpolated the bands from 607 k-points that symmetry leaves distinct, and misses further points near the edges by about 1 meV.", "Each mass is that of one parabolic band with as many holes and the same conductivity or Seebeck coefficient.", "The values without an axis are for grains of all orientations side by side. In so low a symmetry the axes are the conductivity's principal ones, which are found anew at each doping and temperature.", "While one sign of carrier conducts, the coefficient depends on how the relaxation time changes with energy, and not on its length. The second set of values has scattering in proportion to the density of states, which in doped crystals missed measurements by more, nearly always falling short, and sometimes had the wrong sign.", "Doping only moves the Fermi level in the static crystal's bands, which is crude at 10²¹ per cm³. Phonon drag and polarons are left out, and whether the crystal can be so doped or so heated isn't calculated.", "The remaining notes are on the crystal's structure and ground state.", "The gap in r²SCAN is typically 20 to 30% too narrow, by our tests."], "caution": "The crystal's structure or ground state is in some doubt; see the notes after the results.", "values": {"net_doping_per_cm3": [1e+18, 1e+19, 1e+20, 1e+21], "seebeck_coefficient_microvolt_per_K": {"300 K": [605, 408, 219, 86], "600 K": [718, 520, 325, 155], "900 K": [785, 587, 390, 206]}, "seebeck_coefficient_with_scattering_by_density_of_states_microvolt_per_K": {"300 K": [535, 338, 154, 21], "600 K": [634, 436, 241, 73], "900 K": [698, 499, 303, 120]}, "seebeck_coefficient_by_axis_microvolt_per_K": {"best conducting": {"300 K": [605, 408, 219, 79], "600 K": [711, 513, 318, 147], "900 K": [776, 577, 381, 196]}, "second": {"300 K": [607, 410, 221, 93], "600 K": [719, 521, 326, 152], "900 K": [778, 580, 382, 194]}, "third": {"300 K": [602, 405, 216, 91], "600 K": [727, 529, 335, 173], "900 K": [810, 612, 416, 236]}}, "conductivity_over_relaxation_time_1e18_per_ohm_m_s": {"300 K": [0.018, 0.18, 1.8, 14], "600 K": [0.015, 0.15, 1.4, 12], "900 K": [0.011, 0.11, 1.1, 10]}, "conductivity_over_relaxation_time_by_axis_1e18_per_ohm_m_s": {"best conducting": {"300 K": [0.023, 0.23, 2.3, 18], "600 K": [0.018, 0.18, 1.8, 15], "900 K": [0.014, 0.14, 1.3, 12]}, "second": {"300 K": [0.019, 0.19, 1.8, 15], "600 K": [0.015, 0.15, 1.5, 13], "900 K": [0.012, 0.12, 1.2, 10]}, "third": {"300 K": [0.013, 0.13, 1.3, 9.8], "600 K": [0.01, 0.1, 1.0, 9.0], "900 K": [0.0088, 0.088, 0.87, 8.2]}}, "fermi_level_below_the_valence_band_top_eV": {"300 K": [-0.11, -0.05, 0.01, 0.13], "600 K": [-0.3, -0.18, -0.06, 0.09], "900 K": [-0.51, -0.34, -0.15, 0.04]}, "conductivity_mass_in_electron_masses": {"300 K": [1.5, 1.5, 1.6, 2.0], "600 K": [1.9, 1.9, 2.0, 2.3], "900 K": [2.5, 2.5, 2.5, 2.8]}, "seebeck_mass_in_electron_masses": {"300 K": [2.4, 2.4, 2.4, 3.0], "600 K": [2.8, 2.8, 2.9, 3.2], "900 K": [3.2, 3.2, 3.2, 3.4]}, "highest_power_factor_over_relaxation_time_1e10_W_per_m_K2_s": {"300 K": 11, "600 K": 29, "900 K": 43}, "doping_at_that_power_factor_per_cm3": {"300 K": 1e+21, "600 K": 1e+21, "900 K": 1e+21}, "seebeck_coefficient_at_that_power_factor_microvolt_per_K": {"300 K": 86, "600 K": 155, "900 K": 206}, "with_a_coefficient_of_at_least_100_microvolt_per_K": {"highest_power_factor_over_relaxation_time_1e10_W_per_m_K2_s": {"300 K": 11}, "doping_at_that_power_factor_per_cm3": {"300 K": 6e+20}, "seebeck_coefficient_at_that_power_factor_microvolt_per_K": {"300 K": 104}}, "gap_of_these_bands_eV": 2.66}, "structure": {"cell": {"a": 11.581, "b": 3.387, "c": 8.254, "beta": 134.47}, "sites": [["Ba", "2a", 0, 0, 0], ["Mg", "2a", 0.1838, 0, 0.8214], ["Mg", "2a", 0.3785, 0, 0.5513], ["Al", "2a", 0.6459, 0, 0.4567], ["Al", "2a", 0.8155, 0, 0.1887], ["N", "2a", 0.2256, 0, 0.6176], ["N", "2a", 0.4151, 0, 0.2161], ["N", "2a", 0.6161, 0, 0.8714], ["N", "2a", 0.7601, 0, 0.357]], "relaxed_in": "r²SCAN", "starting_structure": "a calculated one, made by putting other elements into a structure from the Materials Project or the Crystallography Open Database and relaxing it with the learned potential PET-OMat"}, "ground_state": {"method": "r²SCAN", "program": "dft", "energy_above_hull_meV_per_atom": 6, "magnetic_order": "none"}, "notes_on_the_results": {"notes": ["The bands have a gap of 2.66 eV, against a gap of 2.65 eV without spin–orbit coupling.", "Within 0.3 eV of their top, the valence bands have maxima at a point near k = (0, 0.18, 0) (2 valleys) and at Γ (one valley, 0.28 eV lower). Here k is in the reciprocal axes of the conventional cell. Valleys with a barrier of under 15 meV between them count as one.", "The highest power factor is sought among the dopings of 10¹⁷ to 10²¹ per cm³ that give the coefficient the carriers' own sign, and leave the Fermi level within 0.5 eV of the gap. At 300, 600 and 900 K it is still rising at one of those limits. At 300 K its coefficient is under 100 μV/K in size, so the carriers' own conduction of heat would leave a poor thermoelectric.", "The remaining notes are on the crystal's structure and ground state.", "The crystal lies 6 meV per atom above another structure of this formula, one from our own calculations in space group P4/m."]}, "run_times": {"this_property": ["r²SCAN+SOC single point with band energies, 3 runs (9 atoms, 81 k-points): from 15 s (bands at 104 k-points) to 29 s (bands at 302 k-points) on 16 vCPUs (AMD EPYC), summing to 59 s.", "BoltzTraP2, band interpolation and Boltzmann transport (9 atoms, 14 bands, 607 irreducible k-points): 13 s on 4 vCPUs (AMD EPYC).", "BoltzTraP2, band interpolation and search for valleys (9 atoms, 14 bands, 607 irreducible k-points): 8 s on 4 vCPUs (AMD EPYC).", "Together these used 17 vCPU-minutes."]}}